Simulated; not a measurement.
{"formula": "AgCuAl2S4", "space_group": "I-42m", "property": "refractive index and optical absorption", "method": {"name": "r²SCAN by independent particles, moved to HSE06's gap, without excitons, local fields, phonons or spin–orbit coupling", "program": "dft", "known_error": "In our tests on 54 crystals with direct gaps over 1.2 eV, it missed the refractive index measured below the gap by 3% on average, while Abbe numbers were about a quarter too high, and absorption near the edge was often only half the measured."}, "notes": ["The onsets share the error of HSE06's gap. In our tests on 80 compounds of Cu or Ag, HSE06 missed the measured gap by 0.35 eV on average, and was usually too narrow.", "The remaining notes are on the crystal's structure and ground state.", "r²SCAN puts Cu's and Ag's filled d levels too high, so such a compound's gap is typically 0.6 to 1.1 eV too narrow, and can close."], "values": {"refractive_index_at_long_wavelengths": 2.32, "electronic_permittivity": 5.4, "refractive_index_at_589_nm": 2.43, "refractive_index_at_589_nm_by_polarisation": {"across c": 2.4, "along c": 2.48}, "birefringence_at_long_wavelengths": 0.074, "birefringence_at_589_nm": 0.082, "abbe_number": null, "onset_of_direct_absorption_at_1_per_μm_eV": 2.66, "onset_above_band_gap_eV": 0.08, "onset_of_direct_absorption_at_10_per_μm_eV": 4.28, "direct_absorption_at_589_nm_per_μm": 0, "efficiency_of_an_ideal_solar_cell_0.5_μm_thick_by_direct_absorption_percent": 8.5}, "structure": {"cell": {"a": 5.306, "c": 11.192}, "sites": [["Ag", "2a", 0, 0, 0], ["Cu", "2b", 0, 0, 0.5], ["Al", "4d", 0, 0.5, 0.25], ["S", "8i", 0.233, 0.233, 0.3651]], "relaxed_in": "r²SCAN", "starting_structure": "a calculated one from the Alexandria database"}, "ground_state": {"method": "r²SCAN", "program": "dft", "energy_above_hull_meV_per_atom": 39, "magnetic_order": "none"}, "notes_on_the_results": {"notes": ["Every transition is moved up by 0.76 eV, which makes the least direct gap 2.58 eV, as in HSE06. That is also its band gap.", "The transition across r²SCAN's least direct gap, at Γ, is allowed: its Kane energy 2|p|²/m is 2.1 eV, as a mean over polarisations (3.1 across c and 0.00 along c). That is summed over the 2 transitions within about 0.03 eV of the lowest.", "Some polarisation reaches 1 per μm at 2.62 eV, and at 3.25 eV all of them do, a spread of 0.63 eV. By axis, it is first reached at 2.62 eV across c and 3.25 eV along c.", "Up to 10 eV, the mean ε₂, smoothed, has a peak of 9.0 at 7.4 eV.", "The mean index rises by 0.1118 from 656 to 486 nm, for an Abbe number of 12.8, which doesn't count, since the crystal absorbs at or near those wavelengths.", "Sunlight (AM1.5G) offers 5.2 mA/cm² above the band gap of 2.58 eV, of which a film 500 nm thick on a mirror, with no reflection at its front, absorbs 4.1. With only the radiative loss of a perfect absorber with that gap, a film's efficiency would be 8.5%."]}, "run_times": {"this_property": ["HSE06 single point with band energies (8 atoms, 75 k-points, bands at 2 k-points): 26 s on 16 vCPUs (AMD EPYC).", "r²SCAN single point with independent-particle optics, 2 runs (8 atoms, 147 k-points): 6 s (1 k-point for the optics, 14 empty bands) and 39 s (32 empty bands) on 4 vCPUs (AMD EPYC).", "Together these used 9.9 vCPU-minutes."]}}